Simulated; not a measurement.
{"formula": "Ba2Ag7Zn2", "space_group": "C2/m", "property": "relaxed structure and formation energy", "method": {"name": "r²SCAN", "program": "dft", "known_error": "On alloys and other crystals with few anions or none in our tests, it missed measured formation enthalpies by 0.05 eV per atom and volumes by 1.5% on average. Its competing phases and elements may have used any of our builds. Put on one zero, their energies agreed within 0.13 meV per atom in nine of ten, but about one magnetic run in fifty ended in another state."}, "notes": ["A learned potential took the relaxation's first steps, and DFT finished it. No distortion of lower symmetry was looked for, except any that an order of spins or orbitals brings, so the crystal may be unstable against one.", "The hull is built from a list of measured and predicted phases of these elements, in the same method. Most of those were relaxed by a learned potential and then loosely by DFT, which in a few left the potential's cell as it was.", "In our tests the cohesive energies of 22 transition metals missed by 0.4 eV per atom on average, and a compound carries its elements' errors in proportion.", "The states at the Fermi level are averaged over about 0.1 eV.", "A label such as Ag1 counts that element's sites, in the structure's order.", "The formation energy is relative to bcc Ba, fcc Ag and hcp Zn.", "Our list of phases has no other structure of this formula, so none was compared."], "values": {"formation_energy_eV_per_atom": -0.125, "energy_above_hull_meV_per_atom": 83, "cohesive_energy_eV_per_atom": 2.59, "band_gap_eV": 0.0, "states_at_fermi_level_per_eV_per_atom": 0.46, "unenhanced_sommerfeld_coefficient_mJ_per_K2_per_mol_of_atoms": 1.09, "density_g_per_cm3": 7.3, "volume_Å3_per_atom": 24.01, "magnetic_order": "none", "dimensions_of_bonding": 3, "is_polar": false, "nearest_neighbours_Å": {"Ag–Zn": 2.67, "Ba–Ag": 3.36}, "neighbours": {"Ba": "12 Ag at 3.36 to 3.73 Å, 4 Zn (2 at 3.68 and 2 at 3.89 Å) and 1 Ba at 4.17 Å", "Ag1": "2 Zn at 2.74 Å, 6 Ag (2 at 2.91 and 4 at 2.97 Å) and 4 Ba at 3.68 Å", "Ag2": "2 Zn at 2.74 and 2.89 Å, 5 Ag (2 at 2.80, 2 at 2.81 and 1 at 2.91 Å) and 4 Ba (2 at 3.63 and 2 at 3.73 Å)", "Ag3": "2 Zn at 2.67 and 2.68 Å, 5 Ag (4 at 2.80 to 2.97 and 1 at 3.40 Å) and 3 Ba (1 at 3.36 and 2 at 3.41 Å)", "Zn": "7 Ag at 2.67 to 2.89 Å and 4 Ba (2 at 3.68 and 2 at 3.89 Å)"}, "lowest_mixture_of_other_formulas": [{"formula": "BaAg3Zn2", "space_group": "Cmcm", "share_of_atoms": 0.545, "formation_energy_eV_per_atom": -0.225, "structure_is_from": "OQMD"}, {"formula": "BaAg5", "space_group": "P6/mmm", "share_of_atoms": 0.364, "formation_energy_eV_per_atom": -0.164, "structure_is_from": "the Materials Project"}, {"formula": "BaAg2", "space_group": "P6/mmm", "share_of_atoms": 0.091, "formation_energy_eV_per_atom": -0.291, "structure_is_from": "the Materials Project"}], "energy_above_that_mixture_meV_per_atom": 83}, "structure": {"cell": {"a": 11.704, "b": 8.906, "c": 5.636, "beta": 115.96}, "sites": [["Ba", "4g", 0, 0.2658, 0], ["Ag", "2c", 0, 0, 0.5], ["Ag", "4i", 0.2334, 0, 0.9896], ["Ag", "8j", 0.1819, 0.2548, 0.6648], ["Zn", "4i", 0.2272, 0, 0.4708]], "relaxed_in": "r²SCAN", "before_relaxation": {"source": "a calculated one from the Alexandria database", "space_group": "C2/m", "cell": {"a": 11.707, "b": 8.923, "c": 5.811, "beta": 116.64}, "sites": [["Ba", "4g", 0, 0.2616, 0], ["Ag", "2c", 0, 0, 0.5], ["Ag", "4i", 0.237, 0, 0.9915], ["Ag", "8j", 0.1745, 0.2562, 0.6558], ["Zn", "4i", 0.2329, 0, 0.4776]]}}, "notes_on_the_results": {"notes": ["The BaAg₂ in the mixture lies 7 meV per atom below a measured form, which is in space group Imma (COD 2009180).", "No lower state came from starting with parallel spins."]}, "run_times": {"relaxation_and_ground_state": ["The learned potential PET-MAD, first guess at the structure, which DFT may not use (11 atoms): 15 s on 4 vCPUs (AMD EPYC).", "r²SCAN single point, 2 runs (11 atoms): 11 s (36 k-points, spin-polarised) and 11 s (120 k-points, light settings) on 4 vCPUs (AMD EPYC).", "r²SCAN single point, 3 runs (11 atoms): from 14 s (120 k-points, spin-polarised, light settings) to 22 s (320 k-points) on 16 vCPUs (Intel Xeon), summing to 56 s.", "r²SCAN relaxation (11 atoms, 147 k-points, 5 steps): 24 s on 16 vCPUs (Intel Xeon).", "r²SCAN single point with band energies (11 atoms, 180 k-points, bands at 259 k-points): 43 s on 16 vCPUs (Intel Xeon).", "Together these used 35 vCPU-minutes."]}}